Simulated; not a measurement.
{"formula": "TaVSe3", "space_group": "C2/m", "property": "band gap", "method": {"name": "HSE06, without phonons or spin–orbit coupling", "program": "dft", "known_error": "In our tests on 44 magnetic insulators of 3d metals, HSE06 missed the measured gap, mostly an edge of absorption, by 0.7 eV on average, and was usually too wide."}, "notes": ["Whether the gap is direct is judged in the zone of the magnetic cell, which is twice as large as the crystal's primitive cell and folds its bands.", "HSE06 can open a false gap in a magnetic chalcogenide, pnictide or intermetallic compound of V, Cr, Fe, Co or Ni that is really a metal, or make a real gap far too wide: in one of our tests three times the measured one.", "Spin–orbit coupling, which is left out, may change this gap.", "The remaining notes are on the crystal's structure and ground state.", "r²SCAN+rVV10 can choose the wrong magnetic order, or give one to a crystal that really has none."], "caution": "The crystal's structure or ground state is in some doubt; see the notes after the results.", "structure": {"cell": {"a": 13.388, "b": 3.334, "c": 11.797, "beta": 124.88}, "sites": [["Ta", "4i", 0.1508, 0, 0.3947], ["V", "4i", 0.4491, 0, 0.8673], ["Se", "4i", 0.124, 0, 0.0247], ["Se", "4i", 0.23, 0, 0.6547], ["Se", "4i", 0.4759, 0, 0.2876]], "relaxed_in": "r²SCAN+rVV10", "starting_structure": "a calculated one from the Open Quantum Materials Database"}, "values": {"band_gap_eV": 0.6, "gap_type": "indirect", "least_direct_gap_eV": 0.67, "band_gap_with_spin_orbit_eV": null}, "ground_state": {"method": "r²SCAN+rVV10", "program": "dft", "energy_above_hull_meV_per_atom": 196, "band_gap_eV": 0.17, "band_gap_with_spin_orbit_eV": 0.16, "magnetic_order": "antiferromagnetic"}, "notes_on_the_results": {"notes": ["HSE06 with spin–orbit coupling isn't set up here for magnets. The change that the coupling makes in r²SCAN+rVV10 would leave a gap of 0.59 eV, but what it does to this partly filled shell there needn't hold in HSE06.", "The remaining notes are on the crystal's structure and ground state.", "Another structure of this formula, one from OQMD in space group C2/m too but with its atoms arranged differently, lies 46 meV per atom below the crystal.", "In its magnetic order, a distortion strains the crystal by up to 0.2% and shifts atoms by up to 0.03 Å, which is averaged out in the structure that is given.", "The ground state's band edges weren't searched for again with spin–orbit coupling, so its gap with that may be too wide.", "Calculated moments can open a gap as narrow as this crystal's in one that is really a metal, as r²SCAN's do in TaSe₂, though a real gap may also be wider."]}, "run_times": {"this_property": ["HSE06 single point with band energies, 4 runs (20 atoms, 18 k-points, spin-polarised): from 2.1 min to 4.5 min (both of those: bands at 11 k-points) on 16 vCPUs (Intel Xeon), summing to 13 min.", "PBEsol+U single point, 7 runs (20 atoms, 8 k-points, spin-polarised): 12 to 20 s each on 4 vCPUs (Intel Xeon), summing to 1.9 min.", "PBEsol+U search for the lowest filling of the orbitals (20 atoms, 8 k-points, spin-polarised, light settings): 71 s on 4 vCPUs (Intel Xeon).", "Together these used 3.6 vCPU-hours."]}}